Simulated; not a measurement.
{"material": "Hf0.5Zr0.5O2 with Ce on 12.5% of the cation sites, stress-free", "wanted": "its permittivity, stiffness and piezoelectric constants", "series": ["Hf0.5Zr0.5O2 with 4 X on cation sites, in a cell of 32 formula units, stress-free: the element X changes", "Hf0.5Zr0.5O2 with n Ce on cation sites, in a cell of 32 formula units, stress-free: the number n changes", "Fluorite oxides with 4 Ce on cation sites, in a cell of 32 formula units, stress-free: the host changes"], "method": "Plane-wave PAW DFT in our DFT code, at 0 K, in a neutral periodic cell of 32 formula units, Hf14Zr14Ce4O64, with a smooth cutoff centred at 570 eV (510 in HSE06). Structures were searched with the learned potential PET-MAD, and relaxed on the forces of r²SCAN+rVV10. The cations are in one fixed quasi-random arrangement. The search for the tetragonal phase leans against forms in which Hf and Zr lose their eighth bond, so such a form can lie lower. The cell's edges are relaxed and its angles held, but for the monoclinic one. Values in r²SCAN, PBEsol, LDA and HSE06 are each relaxed again in that functional, on its own lattice. Gaps are between the last filled and the first empty level on four k-points that include Γ, after a search for lower electronic states. Optical permittivities and Born charges are by perturbation theory, on k-points that our DFT code refines. The ions' harmonic response, the stiffness and the Berry phases are by finite differences on the k-point (¼, ¼, ¼), and in HSE06 on those four points.", "definitions": "Permittivities are relative and at fixed strain, stiffnesses are at fixed field, and piezoelectric constants are the proper ones. All are those of one domain, with no part from moving walls, hopping defects or a change of phase. Axes 1, 2 and 3 are x, y and z, which lie along or near each cell's a, b and c. In the polar phase a is the long axis, and c points along the polarisation as counted from the fluorite structure. The tetragonal phase has a cell like the fluorite's, and its fourfold axis is that of its largest shift, which is usually a. d33f is along c, with the plane across it clamped. A mean is a third of the trace. The effective polar frequency is that at which one vibration with all the Born charges' strength would give the ions' part of the permittivity. The shifts are means along axis 3, for a field or a strain along it, and linearity is tested only there. Coordinations are Hoppe's effective ones.", "known_errors": ["Mean errors of r²SCAN+rVV10 against measurements at room temperature, with marks that were set beforehand: monoclinic and polar fluorites' static permittivity, 17% on 4 values (mark 25%); bulk yttria-stabilised zirconia's static permittivity, 21% on 4 values (mark 20%) and 44% on 1 change with doping, which misses; doped tetragonal and cubic films' static permittivity, 41% on 6 values (mark 25%), which misses; yttria-stabilised zirconia's optical permittivity, 9% on 1 value (mark 10%).", "For HfO2 and its alloys alone, the sizes were off by these amounts: static permittivity −31 to +145% (8 values).", "For ZrO2 and its alloys alone, the sizes were off by these amounts: static permittivity −11 to +27% (6 values); optical permittivity +9% (1 value).", "Laboratories differ by up to about half on these permittivities. Stiffnesses, piezoelectric constants, strained films and uncompensated vacancies weren't checked against measurements.", "Against denser k-meshes, in one or two doped cells, the semilocal permittivities, stiffnesses and e33 moved by 0.2% at most, and the shears' e by under 2%, but the one k-point splits tetragonal HfO2's two equal principal values by up to 6%.", "In 16 polar cells VASP, along our DFT code's patterns of shifts, differed on average by 2.9% in the ions' part of ε33, 3.7% in e33 and 0.6% in C33.", "In 3 doped hafnias, the standard deviation between two or three quasi-random arrangements was 0 to 2% in the monoclinic phase's mean static permittivity, 1 to 5% in the polar one's, 18 to 39% in the tetragonal one's and 7 to 43% in e33.", "In 5 doped zirconias, the standard deviation between two or three quasi-random arrangements was 0 to 1% in the monoclinic phase's mean static permittivity, 1 to 10% in the polar one's, 2 to 7% in the tetragonal one's and 3 to 32% in e33."], "doubts": ["Some of these results are doubtful; see the notes after them."], "phases": {"polar orthorhombic (Pca2₁)": {"mean_static_permittivity": {"r²SCAN+rVV10": 25.5, "r²SCAN": 26.3, "PBEsol": 27.0, "LDA": 25.6, "HSE06": 25.3}, "static_permittivity_11_22_33": {"r²SCAN+rVV10": [22.0, 26.8, 27.7], "r²SCAN": [22.6, 27.8, 28.4], "PBEsol": [23.4, 28.8, 28.9], "LDA": [22.2, 27.1, 27.4], "HSE06": [21.5, 26.6, 27.8]}, "mean_optical_permittivity": {"r²SCAN+rVV10": 5.17, "r²SCAN": 5.15, "PBEsol": 5.66, "LDA": 5.66, "HSE06": 4.68}, "e33_C_per_m2": {"r²SCAN+rVV10": -1.66, "r²SCAN": -1.47, "PBEsol": -1.53, "LDA": -1.71, "HSE06": -1.44}, "e31_C_per_m2": {"r²SCAN+rVV10": -1.47, "r²SCAN": -1.75, "PBEsol": -1.33, "LDA": -0.97, "HSE06": -1.86}, "e32_C_per_m2": {"r²SCAN+rVV10": -1.56, "r²SCAN": -1.56, "PBEsol": -1.45, "LDA": -1.37, "HSE06": -1.55}, "e15_C_per_m2": {"r²SCAN+rVV10": -0.17, "r²SCAN": -0.23, "PBEsol": -0.15, "LDA": -0.06, "HSE06": -0.28}, "e24_C_per_m2": {"r²SCAN+rVV10": 0.68, "r²SCAN": 0.66, "PBEsol": 0.72, "LDA": 0.75, "HSE06": 0.58}, "d33_pm_per_V": {"r²SCAN+rVV10": -3.0, "r²SCAN": -2.1, "PBEsol": -2.8, "LDA": -3.6, "HSE06": -1.9}, "d31_pm_per_V": {"r²SCAN+rVV10": -2.1, "r²SCAN": -3.6, "PBEsol": -1.9, "LDA": -0.3, "HSE06": -4.2}, "d32_pm_per_V": {"r²SCAN+rVV10": -2.2, "r²SCAN": -2.0, "PBEsol": -2.1, "LDA": -2.0, "HSE06": -1.8}, "d15_pm_per_V": {"r²SCAN+rVV10": -2.1, "r²SCAN": -3.0, "PBEsol": -2.0, "LDA": -0.7, "HSE06": -3.7}, "d24_pm_per_V": {"r²SCAN+rVV10": 7.9, "r²SCAN": 7.9, "PBEsol": 9.1, "LDA": 9.0, "HSE06": 6.7}, "d33f_pm_per_V": {"r²SCAN+rVV10": -4.44, "r²SCAN": -3.89, "PBEsol": -4.2, "LDA": -4.51, "HSE06": -3.65}, "C11_C22_C33_GPa": {"r²SCAN+rVV10": [363, 387, 377], "r²SCAN": [340, 385, 381], "PBEsol": [350, 374, 367], "LDA": [386, 394, 383], "HSE06": [335, 400, 396]}, "C23_C13_C12_GPa": {"r²SCAN+rVV10": [136, 120, 148], "r²SCAN": [134, 110, 137], "PBEsol": [134, 121, 146], "LDA": [145, 139, 164], "HSE06": [137, 106, 135]}, "C44_C55_C66_GPa": {"r²SCAN+rVV10": [86, 83, 117], "r²SCAN": [84, 77, 112], "PBEsol": [80, 77, 111], "LDA": [84, 85, 120], "HSE06": [87, 75, 113]}, "Hill_bulk_and_shear_moduli_GPa": {"r²SCAN+rVV10": [215, 104], "r²SCAN": [207, 101], "PBEsol": [210, 98], "LDA": [228, 104], "HSE06": [208, 103]}, "gap_eV": {"r²SCAN+rVV10": 2.3, "r²SCAN": 2.26, "PBEsol": 2.02, "LDA": 2.08, "HSE06": 4.0}, "lattice_constants_A": {"r²SCAN+rVV10": [5.289, 5.093, 5.123], "r²SCAN": [5.305, 5.105, 5.137], "PBEsol": [5.277, 5.087, 5.116], "LDA": [5.23, 5.05, 5.076], "HSE06": [5.295, 5.095, 5.126]}, "what_explains_them_in_r²SCAN+rVV10": {"volume_per_cation_site_A3": 34.5, "density_g_per_cm3": 8.064, "by_element": {"Ce": {"coordination": 6.7, "bond_A": 2.269, "bader_charge_e": 2.41, "mean_born_charge_e": 5.53, "shift_against_O_pm_per_MV_per_cm": 1.23, "shift_against_O_pm_per_percent_of_strain": -1.82}, "Hf": {"coordination": 6.8, "bond_A": 2.137, "bader_charge_e": 2.73, "mean_born_charge_e": 5.31, "shift_against_O_pm_per_MV_per_cm": 0.87, "shift_against_O_pm_per_percent_of_strain": -1.1}, "Zr": {"coordination": 6.7, "bond_A": 2.148, "bader_charge_e": 2.69, "mean_born_charge_e": 5.39, "shift_against_O_pm_per_MV_per_cm": 0.92, "shift_against_O_pm_per_percent_of_strain": -1.13}, "O": {"coordination": 3.4, "bond_A": 2.153, "bader_charge_e": -1.34, "mean_born_charge_e": -2.69}}, "largest_shear_stress_that_the_held_shape_leaves_GPa": 0.7, "anions'_mean_polar_shift_A": 0.267, "effective_polar_frequency_per_cm": 292, "ions'_part_of_the_permittivity_33": {"linear": 22.6, "between fields of ±1 MV/cm": 22.6}, "with_the_ions_clamped": {"e33_C_per_m2": 0.64, "C33_GPa": 423}, "ions'_part_of_e33_C_per_m2": {"linear": -2.29, "between strains of ±0.5%": -2.3}}}, "tetragonal (P4₂/nmc)": {"mean_static_permittivity": {"r²SCAN+rVV10": 57.0, "r²SCAN": 44.4, "PBEsol": 57.2, "LDA": 41.2, "HSE06": 64.2}, "static_permittivity's_principal_values": {"r²SCAN+rVV10": [20.7, 69.0, 81.2], "r²SCAN": [21.9, 54.4, 56.7], "PBEsol": [22.5, 67.8, 81.3], "LDA": [23.9, 47.6, 52.0], "HSE06": [20.2, 80.0, 92.2]}, "mean_optical_permittivity": {"r²SCAN+rVV10": 5.22, "r²SCAN": 5.18, "PBEsol": 5.74, "LDA": 5.76, "HSE06": 4.74}, "Hill_bulk_and_shear_moduli_GPa": {"r²SCAN+rVV10": [191, 69]}, "gap_eV": {"r²SCAN+rVV10": 2.6, "r²SCAN": 2.43, "PBEsol": 2.3, "LDA": 2.35, "HSE06": 4.23}, "lattice_constants_A": {"r²SCAN+rVV10": [5.22, 5.109, 5.113], "r²SCAN": [5.248, 5.138, 5.135], "PBEsol": [5.197, 5.1, 5.105], "LDA": [5.069, 5.065, 5.126], "HSE06": [5.229, 5.108, 5.111]}, "share_of_Hf_and_Zr_with_eight_bonds_of_those_that_vacancies_allow": {"r²SCAN+rVV10": 1.0, "r²SCAN": 0.61, "PBEsol": 1.0, "LDA": 1.0, "HSE06": 1.0}, "what_explains_them_in_r²SCAN+rVV10": {"volume_per_cation_site_A3": 34.09, "density_g_per_cm3": 8.16, "by_element": {"Ce": {"coordination": 7.5, "bond_A": 2.294, "bader_charge_e": 2.41, "mean_born_charge_e": 5.4, "shift_against_O_pm_per_MV_per_cm": 1.59}, "Hf": {"coordination": 6.5, "bond_A": 2.142, "bader_charge_e": 2.74, "mean_born_charge_e": 5.38, "shift_against_O_pm_per_MV_per_cm": 3.18}, "Zr": {"coordination": 6.8, "bond_A": 2.165, "bader_charge_e": 2.7, "mean_born_charge_e": 5.48, "shift_against_O_pm_per_MV_per_cm": 2.56}, "O": {"coordination": 3.4, "bond_A": 2.169, "bader_charge_e": -1.34, "mean_born_charge_e": -2.71}}, "anions'_mean_tetragonal_shift_along_a_b_c_A": [0.24, 0.01, 0.05], "effective_polar_frequency_per_cm": 183, "ions'_part_of_the_permittivity_33": {"linear": 67.0, "between fields of ±1 MV/cm": 66.6}}}, "monoclinic (P2₁/c)": {"mean_static_permittivity": {"r²SCAN+rVV10": 20.3, "r²SCAN": 20.7, "PBEsol": 21.2, "LDA": 20.1, "HSE06": 19.8}, "static_permittivity's_principal_values": {"r²SCAN+rVV10": [17.1, 20.9, 22.8], "r²SCAN": [17.8, 21.2, 23.3], "PBEsol": [18.0, 21.6, 23.9], "LDA": [17.0, 20.6, 22.8], "HSE06": [17.2, 20.2, 22.0]}, "mean_optical_permittivity": {"r²SCAN+rVV10": 4.97, "r²SCAN": 4.93, "PBEsol": 5.41, "LDA": 5.43, "HSE06": 4.51}, "Hill_bulk_and_shear_moduli_GPa": {"r²SCAN+rVV10": [151, 80]}, "gap_eV": {"r²SCAN+rVV10": 2.4, "r²SCAN": 2.35, "PBEsol": 2.11, "LDA": 2.18, "HSE06": 4.09}, "lattice_constants_A": {"r²SCAN+rVV10": [5.331, 5.174, 5.244], "r²SCAN": [5.382, 5.201, 5.227], "PBEsol": [5.343, 5.178, 5.222], "LDA": [5.279, 5.132, 5.196], "HSE06": [5.373, 5.197, 5.211]}, "what_explains_them_in_r²SCAN+rVV10": {"angles_deg": [90.0, 90.0, 99.0], "volume_per_cation_site_A3": 35.71, "density_g_per_cm3": 7.789, "by_element": {"Ce": {"coordination": 6.7, "bond_A": 2.254, "bader_charge_e": 2.41, "mean_born_charge_e": 5.5, "shift_against_O_pm_per_MV_per_cm": 0.65}, "Hf": {"coordination": 6.7, "bond_A": 2.133, "bader_charge_e": 2.72, "mean_born_charge_e": 5.25, "shift_against_O_pm_per_MV_per_cm": 0.57}, "Zr": {"coordination": 6.7, "bond_A": 2.146, "bader_charge_e": 2.68, "mean_born_charge_e": 5.32, "shift_against_O_pm_per_MV_per_cm": 0.59}, "O": {"coordination": 3.4, "bond_A": 2.151, "bader_charge_e": -1.33, "mean_born_charge_e": -2.65}}, "effective_polar_frequency_per_cm": 331, "ions'_part_of_the_permittivity_33": {"linear": 15.9, "between fields of ±1 MV/cm": 15.9}}}}, "changes": {"from": "Hf0.5Zr0.5O2, stress-free", "the polar phase's mean static permittivity": {"r²SCAN+rVV10": 2.6, "r²SCAN": 2.7, "PBEsol": 2.8, "LDA": 2.9, "HSE06": 2.6, "methods_agree_on_the_sign": "yes"}, "the polar phase's e33, in C/m²": {"r²SCAN+rVV10": -0.14, "r²SCAN": -0.1, "PBEsol": -0.09, "LDA": -0.1, "HSE06": -0.09, "methods_agree_on_the_sign": "yes"}, "the polar phase's d33 with its plane clamped, in pm/V": {"r²SCAN+rVV10": -0.56, "r²SCAN": -0.41, "PBEsol": -0.38, "LDA": -0.35, "HSE06": -0.33, "methods_agree_on_the_sign": "yes"}, "the tetragonal phase's mean static permittivity": {"r²SCAN+rVV10": -3.2, "r²SCAN": -32.9, "PBEsol": -6.2, "LDA": -5.0, "HSE06": 1.3, "methods_agree_on_the_sign": "no"}, "the monoclinic phase's mean static permittivity": {"r²SCAN+rVV10": 1.8, "r²SCAN": 1.9, "PBEsol": 1.8, "LDA": 1.6, "HSE06": 1.7, "methods_agree_on_the_sign": "yes"}}, "r²SCAN+rVV10_structure_of_the_polar_phase": {"cell_A": [[10.577, 0.0, 0.0], [0.0, 10.186, 0.0], [0.0, 0.0, 10.246]], "fractional_positions": {"Ce": "0.9899 0.9993 0.9952; 0.7593 0.4991 0.7451; 0.4899 0.4981 0.4942; 0.5083 0.2476 0.2422", "Hf": "0.9855 0.9905 0.5016; 0.0169 0.7568 0.2504; 0.9860 0.4898 0.4962; 0.0168 0.2623 0.7481; 0.7358 0.7619 0.5003; 0.7360 0.2518 0.4980; 0.5163 0.7626 0.7578; 0.5156 0.7614 0.2489; 0.4843 0.4961 0.9986; 0.5134 0.2547 0.7494; 0.2647 0.9864 0.2547; 0.2342 0.7554 0.9992; 0.2314 0.7585 0.5017; 0.2354 0.2631 0.0010", "Zr": "0.0168 0.7556 0.7476; 0.9852 0.4909 0.0033; 0.0161 0.2579 0.2544; 0.7637 0.9928 0.7477; 0.7694 0.9876 0.2538; 0.7353 0.7611 0.0068; 0.7667 0.4899 0.2509; 0.7356 0.2608 0.9960; 0.4813 0.9895 0.0003; 0.4839 0.9860 0.5058; 0.2648 0.9910 0.7503; 0.2663 0.4902 0.7512; 0.2611 0.4954 0.2473; 0.2341 0.2559 0.5019", "O": "0.8627 0.8563 0.8722; 0.8844 0.8540 0.6235; 0.8690 0.8524 0.3767; 0.8815 0.8504 0.1303; 0.9369 0.5942 0.8264; 0.8248 0.5929 0.5563; 0.9347 0.5880 0.3160; 0.8168 0.5903 0.0703; 0.8736 0.3502 0.8765; 0.8882 0.3524 0.6193; 0.8673 0.3532 0.3753; 0.8851 0.3574 0.1269; 0.9286 0.0939 0.8051; 0.8168 0.0842 0.5634; 0.9373 0.0870 0.3223; 0.8151 0.0964 0.0785; 0.6144 0.8989 0.8781; 0.6333 0.8915 0.6280; 0.6167 0.8874 0.3796; 0.6327 0.8954 0.1299; 0.6774 0.6679 0.8362; 0.5855 0.6563 0.5957; 0.6752 0.6527 0.3315; 0.5669 0.6609 0.0756; 0.6072 0.3877 0.8763; 0.6343 0.3760 0.6236; 0.6273 0.3872 0.3719; 0.6357 0.3971 0.1189; 0.6836 0.1609 0.8151; 0.5661 0.1526 0.5711; 0.6858 0.1488 0.3271; 0.5720 0.1557 0.0559; 0.3658 0.8555 0.8777; 0.3843 0.8519 0.6286; 0.3644 0.8470 0.3772; 0.3838 0.8569 0.1267; 0.4353 0.5912 0.8217; 0.3161 0.5958 0.5758; 0.4279 0.5936 0.3054; 0.3166 0.5925 0.0651; 0.3647 0.3552 0.8733; 0.3793 0.3479 0.6270; 0.3562 0.3600 0.3726; 0.3790 0.3649 0.1166; 0.4290 0.0899 0.8217; 0.3158 0.0867 0.5735; 0.4303 0.0740 0.3285; 0.3223 0.0994 0.0834; 0.1216 0.8846 0.8695; 0.1336 0.8929 0.6229; 0.1156 0.8925 0.3759; 0.1413 0.8865 0.1291; 0.1839 0.6553 0.8231; 0.0686 0.6560 0.5716; 0.1797 0.6579 0.3264; 0.0685 0.6589 0.0741; 0.1178 0.3920 0.8754; 0.1332 0.3932 0.6250; 0.1142 0.3918 0.3752; 0.1339 0.3970 0.1244; 0.1757 0.1515 0.8326; 0.0684 0.1565 0.5738; 0.1847 0.1553 0.3245; 0.0739 0.1691 0.0795"}}, "notes_on_the_results": {"doubts": ["In r²SCAN the tetragonal cell has distorted with the cell's own period, and only 61% of the Hf and Zr that could have eight bonds keep them. That can halve its permittivity. The other methods are in a less distorted form."]}, "run_times": ["one phase's search with PET-MAD, and its r²SCAN+rVV10 relaxations in our DFT code, 3 runs (96 atoms): 217 to 258 s each on 4 vCPUs (AMD EPYC).", "one phase's search with PET-MAD, and its r²SCAN+rVV10 relaxations in our DFT code, 3 runs (96 atoms): 190 to 460 s each on 8 vCPUs (AMD EPYC, Intel Xeon).", "r²SCAN+rVV10 relaxations and responses to fields and strains, for 3 phases, in our DFT code (96 atoms): 5,479 s on 8 vCPUs (AMD EPYC).", "the phases relaxed again in r²SCAN, in our DFT code, with steps from PET-MAD (96 atoms): 367 s on 4 vCPUs (AMD EPYC).", "r²SCAN relaxations and responses to fields and strains, for 3 phases, in our DFT code (96 atoms): 3,385 s on 8 vCPUs (AMD EPYC).", "the phases relaxed again in PBEsol, in our DFT code, with steps from PET-MAD (96 atoms): 300 s on 4 vCPUs (AMD EPYC).", "PBEsol relaxations and responses to fields and strains, for 3 phases, in our DFT code (96 atoms): 2,154 s on 8 vCPUs (AMD EPYC).", "the phases relaxed again in LDA, in our DFT code, with steps from PET-MAD (96 atoms): 214 s on 4 vCPUs (AMD EPYC).", "LDA relaxations and responses to fields and strains, for 3 phases, in our DFT code (96 atoms): 2,205 s on 8 vCPUs (AMD EPYC).", "HSE06 relaxations and responses to fields and strains, for 3 phases, in our DFT code (96 atoms): 499 s on one H200."]}